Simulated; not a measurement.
{"formula": "CsZnPO4", "space_group": "Pnma", "property": "electric field gradients and quadrupole couplings", "method": {"name": "r²SCAN", "program": "dft", "known_error": "In our tests on 74 crystals, 83 quadrupole couplings of various elements lay typically 10% from the measured ones, and within 25% four times in five, though small ones can be far off."}, "notes": ["The gradients are for atoms at rest. Vzz is the tensor's principal value of largest size. A coupling is the size of eQVzz/h, for the isotope's tabulated quadrupole moment Q (Stone, IAEA, INDC(NDS)-0833, 2021). A site's number counts its element's sites in the structure's order.", "The remaining notes are on the crystal's structure and ground state.", "The gap in r²SCAN is typically 20 to 30% too narrow, by our tests."], "caution": "The crystal's structure or ground state is in some doubt; see the notes after the results.", "values": {"sites": {"Cs": {"Vzz_1e21_V_per_m2": 3.63, "asymmetry": 0.21, "isotope": "133Cs", "quadrupole_coupling_size_MHz": 0.301, "highest_NQR_line_MHz": 0.064}, "Zn": {"Vzz_1e21_V_per_m2": 1.99, "asymmetry": 0.23, "Vzz_axis": "at 45° to its shortest bond (to O)", "isotope": "67Zn", "quadrupole_coupling_size_MHz": 5.88, "highest_NQR_line_MHz": 1.75}, "P": {"Vzz_1e21_V_per_m2": 0.4, "asymmetry": 0.29}, "O1": {"Vzz_1e21_V_per_m2": 11.2, "asymmetry": 0.01, "isotope": "17O", "quadrupole_coupling_size_MHz": 6.92, "highest_NQR_line_MHz": 2.08}, "O2": {"Vzz_1e21_V_per_m2": 10.9, "asymmetry": 0.03, "isotope": "17O", "quadrupole_coupling_size_MHz": 6.73, "highest_NQR_line_MHz": 2.02}, "O3": {"Vzz_1e21_V_per_m2": 9.53, "asymmetry": 0.3, "isotope": "17O", "quadrupole_coupling_size_MHz": 5.9, "highest_NQR_line_MHz": 1.74}}}, "structure": {"cell": {"a": 8.806, "b": 5.523, "c": 9.723}, "sites": [["Cs", "4c", 0.0046, 0.25, 0.2084], ["Zn", "4c", 0.3231, 0.25, 0.9175], ["P", "4c", 0.2129, 0.25, 0.5775], ["O", "4c", 0.0398, 0.25, 0.5782], ["O", "4c", 0.2764, 0.25, 0.7238], ["O", "8d", 0.2257, 0.5245, 1.0015]], "relaxed_in": "r²SCAN", "starting_structure": "a calculated one from the Materials Project"}, "ground_state": {"method": "r²SCAN", "program": "dft", "energy_above_hull_meV_per_atom": 15, "magnetic_order": "none"}, "notes_on_the_results": {"notes": ["The remaining notes are on the crystal's structure and ground state.", "The crystal lies 15 meV per atom above another structure of this formula, one from the Materials Project in space group P2_1/c."]}, "run_times": {"this_property": ["r²SCAN single point with electric field gradients (28 atoms, 90 k-points): 12 s on 16 vCPUs (AMD EPYC)."]}}